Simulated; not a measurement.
{"formula": "Mg6Sn5Bi", "space_group": "Immm", "property": "Mössbauer parameters", "of": {"nucleus": "119Sn"}, "method": {"name": "r²SCAN", "program": "dft", "known_error": "In our tests its isomer shifts missed 27 measured ones by 0.12 mm/s on average, and its splittings were typically a quarter off, and too large for tin(II)."}, "notes": ["The parameters are for atoms at rest. Velocities are for the γ ray of 23.87 keV. The splitting has the sign of eQVzz, for the excited level's tabulated quadrupole moment Q of −132 mb (Stone, IAEA, INDC(NDS)-0833, 2021). A site's number counts its element's sites in the structure's order.", "The isomer shift is against CaSnO₃ or SnO₂, from the density at the nucleus by a straight line that is fitted to the measured shifts of 27 sites. How well it ranks similar crystals hasn't been tested.", "Spin–orbit coupling is left out, which can move the gradients at and beside Sn and Bi. In our tests it moved some heavy elements' by next to nothing, and Bi's in Bi₂Se₃ by over half.", "The remaining notes are on the crystal's structure and ground state.", "r²SCAN puts grey tin, the reference for Sn, about 0.1 eV per atom too far below white tin, the metal (against the real difference in Mehl et al., arXiv:2010.07168). So a metal's formation energy can be about 0.1 eV too high for each Sn atom, as our fit to measured intermetallics also finds, with a wide scatter. That changes its energy above the hull only where elemental Sn is a competing phase."], "structure": {"cell": {"a": 4.641, "b": 8.497, "c": 14.62}, "sites": [["Mg", "4g", 0, 0.2452, 0], ["Mg", "8l", 0, 0.2504, 0.3321], ["Sn", "2b", 0, 0.5, 0.5], ["Sn", "4i", 0, 0, 0.1648], ["Sn", "4j", 0.5, 0, 0.3259], ["Bi", "2c", 0.5, 0.5, 0]], "relaxed_in": "r²SCAN", "starting_structure": "a calculated one from the Alexandria database"}, "values": {"sites": {"Sn1": {"isomer_shift_mm_per_s": 2.46, "quadrupole_splitting_mm_per_s": 1.08, "Vzz_1e21_V_per_m2": -12.6, "asymmetry": 0.46, "Vzz_axis": "along b"}, "Sn2": {"isomer_shift_mm_per_s": 2.47, "quadrupole_splitting_mm_per_s": 0.81, "Vzz_1e21_V_per_m2": -9.5, "asymmetry": 0.4, "Vzz_axis": "along b"}, "Sn3": {"isomer_shift_mm_per_s": 2.52, "quadrupole_splitting_mm_per_s": 0.99, "Vzz_1e21_V_per_m2": -11.6, "asymmetry": 0.42, "Vzz_axis": "along b"}}, "mean_isomer_shift_mm_per_s": 2.48}, "ground_state": {"method": "r²SCAN", "program": "dft", "energy_above_hull_meV_per_atom": 142, "magnetic_order": "none"}, "notes_on_the_results": {"notes": ["By Löwdin's projections, Sn1's valence shell holds 1.77 s and 3.36 p electrons, of which the p orbital along the axis of Vzz holds 1.36 electrons, and the two across it 1.00 each on average; Sn2's valence shell holds 1.76 s and 3.32 p electrons, of which the p orbital along the axis of Vzz holds 1.31 electrons, and the two across it 1.00 each on average; Sn3's valence shell holds 1.79 s and 3.34 p electrons, of which the p orbital along the axis of Vzz holds 1.33 electrons, and the two across it 1.01 each on average. These counts move charge from anions to cations, so they compare only between sites with like neighbours, and to about 0.03 electron. In our tests such counts followed large changes of a gradient, but not always those of about 10%. In a few test crystals an s electron was worth about +3.6 mm/s of shift, and a p electron −0.4."]}, "run_times": {"this_property": ["r²SCAN single point with electric field gradients, 2 runs (12 atoms): 10 s (324 k-points) and 17 s (768 k-points) on 16 vCPUs (AMD EPYC).", "r²SCAN single point (12 atoms, 324 k-points): 10 s on 16 vCPUs (AMD EPYC).", "Together these used 9.9 vCPU-minutes."]}}